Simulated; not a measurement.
{"formula": "Fr4AmO4", "space_group": "C2/m", "property": "band gap", "method": {"name": "HSE06, without phonons or spin–orbit coupling", "program": "our DFT code", "known_error": "We have no test on such magnets, and in our tests on four magnetic dioxides of actinides HSE06 missed the measured gap by 0.3 eV on average."}, "notes": ["With americium this gap may depend on the code: in our one test, of its diiodide, VASP's was 0.4 eV narrower than our DFT code's.", "Spin–orbit coupling, which is left out, splits a partly filled f shell, and may change this gap markedly.", "Coordinates of k are in the reciprocal axes of the conventional cell.", "The remaining notes are on the crystal's structure and ground state.", "Nearly all the compounds of Am and Fr from which the hull is built are copies of like elements' compounds, so a missing competing phase is likelier than usual.", "A partly filled 5f shell has several states in r²SCAN, and a calculation can end in one that is up to 0.1 eV per atom above the lowest, with another gap and another ranking of the magnetic orders. In our tests against measurement, r²SCAN bound trivalent americium too weakly, by about 0.8 eV for each Am atom, and tetravalent by 0.4. So it can make americium divalent where it really isn't.", "The ground state's moments on americium are the spins alone, without the orbital moments that spin–orbit coupling brings. In trivalent americium, the usual kind, the orbital moment cancels the spin, so americium may really have no moment.", "r²SCAN puts the filled 5f levels of americium too high and the empty ones too low, so the real gap may be much wider than r²SCAN's, as it was by 1.5 to 2 eV in our tests of three dioxides.", "r²SCAN+rVV10 can choose the wrong magnetic order, or give one to a crystal that really has none."], "caution": "The crystal's structure or ground state is in some doubt; see the notes after the results.", "values": {"band_gap_eV": 1.71, "gap_type": "direct", "valence_top_at": "Γ", "conduction_bottom_at": "Γ", "least_direct_gap_eV": 1.71, "band_gap_with_spin_orbit_eV": null}, "structure": {"cell": {"a": 13.921, "b": 3.796, "c": 10.24, "beta": 121.19}, "sites": [["Fr", "4i", 0.2079, 0, 0.8062], ["Fr", "4i", 0.4051, 0, 0.6187], ["Am", "2a", 0, 0, 0], ["O", "4i", 0.1452, 0, 0.2272], ["O", "4i", 0.4304, 0, 0.0634]], "relaxed_in": "r²SCAN+rVV10", "starting_structure": "a guess, made by putting other elements into another crystal's structure, with its cell estimated from like compounds, by learned potentials and a fit to DFT's volumes"}, "ground_state": {"method": "r²SCAN+rVV10", "program": "our DFT code", "energy_above_hull_meV_per_atom": 0, "band_gap_eV": 0.36, "band_gap_with_spin_orbit_eV": 0.42, "magnetic_order": "ferromagnetic", "kind_of_order_is_decided_in_this_method": false}, "notes_on_the_results": {"notes": ["Both edges belong to the majority spin.", "The valence bands are as high at the zone-boundary point k = (0, 0, 0.5), to within 0.01 eV.", "HSE06 with spin–orbit coupling isn't set up here for magnets. The change that the coupling makes in r²SCAN+rVV10 would leave a gap of 1.77 eV, but what it does to this partly filled shell there needn't hold in HSE06.", "The remaining notes are on the crystal's structure and ground state.", "The magnetic order is undecided, since the lowest states are too close to rank with confidence."]}, "run_times": {"this_property": ["Our DFT code, HSE06 single point with band energies, 2 runs (9 atoms, 36 k-points, bands at 7 k-points, spin-polarised): 4.6 to 5.1 min each on 32 vCPUs (AMD EPYC).", "Our DFT code, PBEsol+U single point, 2 runs (9 atoms, 16 k-points, spin-polarised): 7 to 12 s each on 4 vCPUs.", "Our DFT code, PBEsol+U search for the lowest filling of the orbitals (9 atoms, 16 k-points, spin-polarised, light settings): 33 s on 4 vCPUs (Intel Xeon).", "Together these used 5.2 vCPU-hours."]}}